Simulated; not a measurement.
{"formula": "K3MnO3", "space_group": "P2_1/c", "property": "orbital make-up of the electronic states", "method": {"name": "r²SCAN+U (U = 1.7 eV on Mn), with Löwdin's projections of the states", "program": "our DFT code", "known_error": "In our tests on eleven compounds of Cr to Ni, VASP's U, which acts on other orbitals than our DFT code's, gave the d states 1 to 9 points more of the valence edge, in one made the lowest empty state another band's, and moved the d states' centre up by up to 0.4 eV and the anion's p down by up to 0.6 in the five where those were compared, while another choice of orbitals often changes a share by 10 to 60% of itself."}, "notes": ["Our DFT code projects the states on free atoms' orbitals, made orthogonal by Löwdin's method, and our own script averages over energy, so counts and shares are approximate.", "A shell's centre is the mean energy of the middle 80% of its filled states, over all its element's atoms, and its marks are the means around their 10% and 90% points. Its count includes its share of the bonds, so a formally empty shell has one too.", "What a shell has below the lowest energy that is counted, as in the 2s bands of N, O and F, is left out, so its count can be short.", "Energies are from the valence-band top, and states are counted down to −12 eV, or −17 for K 3p. A shell may have gaps between its marks, so its centre is a mean and needn't be a level. Weight in a distant band can pull a mark far out, and the centre too.", "The U lowers the filled states of the shell that it acts on and raises the empty ones, so these figures depend on its size.", "The shares of the highest filled and the lowest empty state are means over any states that are degenerate with them. Those within 0.3 eV can differ, since a flatter band nearby can outweigh that state.", "The rest of the states lies in shells that aren't named, such as most elements' outer s, or in no orbital, as between the atoms. At the lowest empty state it is so large that the named shells are a poor description. Most metals' empty p shells aren't projected on, so their neighbours' counts and shares take in part of that weight.", "The remaining notes are on the crystal's structure and ground state.", "In our tests on oxides, the gap in r²SCAN with a U missed measured ones by 0.5 eV on average, and was about as often too wide as too narrow.", "r²SCAN+U can choose the wrong magnetic order, or give one to a crystal that really has none."], "caution": "The crystal's structure or ground state is in some doubt; see the notes after the results.", "structure": {"cell": {"a": 6.605, "b": 11.461, "c": 6.721, "beta": 96.14}, "sites": [["K", "4e", 0.0218, 0.2245, 0.0789], ["K", "4e", 0.3481, 0.5117, 0.6424], ["K", "4e", 0.4726, 0.2108, 0.4958], ["Mn", "4e", 0.1577, 0.5039, 0.1593], ["O", "4e", 0.1096, 0.0748, 0.4021], ["O", "4e", 0.275, 0.1195, 0.8076], ["O", "4e", 0.3012, 0.6281, 0.2829]], "relaxed_in": "r²SCAN+U (U = 1.7 eV on Mn)", "starting_structure": "a measured one from the Crystallography Open Database"}, "values": {"filled_shells": {"K 3p": {"electrons_per_atom": 5.9, "centre_eV": -13.44, "lower_mark_eV": -13.8, "upper_mark_eV": -13.1}, "Mn 3d": {"electrons_per_atom": 5.0, "centre_eV": -3.08, "lower_mark_eV": -4.7, "upper_mark_eV": -0.3}, "O 2p": {"electrons_per_atom": 5.2, "centre_eV": -2.15, "lower_mark_eV": -4.0, "upper_mark_eV": -0.5}}, "shares_within_0.3_eV_of_the_valence_band_top_percent": {"O 2p": 64, "Mn 3d": 31, "the rest": 5}, "shares_within_0.3_eV_of_the_conduction_band_bottom_percent": {"Mn 3d": 46, "O 2p": 38, "the rest": 17}, "shares_of_the_highest_filled_state_percent": {"O 2p": 65, "Mn 3d": 31, "the rest": 4}, "shares_of_the_lowest_empty_state_percent": {"Mn 3d": 13, "O 2p": 3, "the rest": 84}}, "ground_state": {"method": "r²SCAN+U", "program": "our DFT code", "energy_above_hull_meV_per_atom": 0, "magnetic_order": "antiferromagnetic"}, "notes_on_the_results": {"notes": ["The highest energy at which K 3p holds most of the states is −13.00 eV, and the next band begins 8.05 eV above that.", "The remaining notes are on the crystal's structure and ground state.", "The electrons with a U may settle in several states, and this is the lowest that a search found in this cell."]}, "run_times": {"this_property": ["Our DFT code, r²SCAN+U single point with density of states (28 atoms, 48 k-points, 405-point k-mesh for the density of states, spin-polarised): 7.3 min on 16 vCPUs (AMD EPYC)."]}}